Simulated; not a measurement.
{"material": "amorphous DyInO₃ on Si", "family": "amorphous insulators on silicon, germanium and other cubic channels", "design": {"channel": "Si", "host": "In", "guest": "Dy", "share": 0.5, "nitrogen": 0}, "what": "one periodic stack of partly crystallised DyInO₃ and Si(001), with two interfaces", "formula": "Dy23In23O85Si88", "method": "A stack is periodic, with two abrupt interfaces on Si(001), and has no native oxide, interlayer, hydrogen or fixed charge. The insulator has just enough extra anions to take the electrons of the faces' cut bonds. The insulator was melted and quenched between the faces by the learned potential PET-MAD, with every mass set to 25 u, under restraints that keep the channel whole, its back bonds free of anions, the anions apart and the film unpolarised. Then r²SCAN relaxed it for up to about eight steps at one k-point, with the channel's inner planes held, and lined up the two sides by the potentials at their atoms. The insulator's edges are medians over 6 cells of the glass alone, which PET-MAD quenched and r²SCAN relaxed. They are from PBE0 with 1/ε∞ of exact exchange, in one snapshot of PET-MAD's zero-point and 300 K vibrations. The channel's edges are HSE06's at r²SCAN's lattice, with the valence edge raised as spin–orbit coupling raises r²SCAN's. The code is our DFT code, but for the channel's lattice and spin–orbit shift and the glass's ε∞, which are VASP's.", "check_against_measurements": {"summary": "This method failed its check, against internal photoemission from one group on 12 channels and photoemission from seven groups on silicon. Between channels, a change in the insulator's conduction edge over the channel's valence edge was 0.68 eV off (root mean square), where 0.5 was allowed and predicting no change gives 0.70. A change of insulator was 0.69 eV off for electrons, against 0.64, and 0.87 for holes, against 0.92. Without silica, both were about twice as far off as predicting no change. Against internal photoemission, the conduction edges of insulators other than silica lay 0.5 eV too low on silicon, on average, and 0.5 eV too high on germanium. Barriers for holes were 0.7 eV too high on average, and Al₂O₃'s and HfO₂'s on silicon 0.9 to 2.3 eV too high. Nine of the alloy channels weren't compared, SiGe among them. The channel's gap, which the barrier for electrons subtracts, is unchecked, as are the density, the permittivity and the bonds.", "properties": {}}, "known_limit": "Where our DFT code holds a lanthanide's 4f shell in the core, it uses pslibrary's PAW files with an added f projector. That projector was set by agreement with VASP, so a repeat in VASP isn't wholly independent.", "caveats": ["The potential feels no long-range field, and it sets where the ions near the interface end up, and so the interface's dipole. Melting eight pairs again in r²SCAN moved their mean barriers by up to 0.7 eV, and the standard errors leave that out.", "A stack has a gap if r²SCAN gives it over 0.3 eV at its one k-point. The others are averaged in, and the mean is unsound if they are the majority.", "The learned potential treated Dy as Y. DFT has Dy with its 4f shell in the core, so the edges leave out any 4f levels.", "By our own rule, a cell is partly crystallised if its cations' strongest Bragg peak is over half a perfect crystal's. Glassy ones have 0.15 to 0.4 of it, and some lie between.", "The hybrid's gaps of these glasses can miss those of real films by about 2 eV either way. Silica's is 9.9 eV against a measured 8.9 (Afanas'ev and Stesmans, 2000)."], "against_photoemission": "This very pair wasn't compared. This design may miss by another amount.", "this_stack": {"electron_barrier_ev": 0.331, "hole_barrier_ev": 2.387, "r2scan_gap_at_one_k_point_ev": 0.112}, "mean_of_all_stacks": {"electron_barrier_ev": -0.153, "hole_barrier_ev": 2.871, "percent_with_a_gap": 60.0}, "partly_crystallised": true, "strongest_bragg_peak_of_the_cations": 0.56, "mean_atom_of_the_channel_faces": {"bonds_to_insulator_anions": 2.0, "bonds_to_insulator_cations": 0.0, "bonds_along_the_face": 0.0, "share_with_under_four_bonds": 0.0}, "largest_force_left_ev_angstrom": 0.155, "quench_ps": 14.4, "structure_from_learned_potential": {"lattice_angstrom": [[10.88, 0.0, 0.0], [0.0, 10.88, 0.0], [0.0, 0.0, 31.206]], "sites_fractional": [["Si", 0.9713, 0.9731, 0.4432], ["Si", 0.2646, 0.2585, 0.4367], ["Si", 0.0119, 0.5326, 0.4356], ["Si", 0.2313, 0.7289, 0.4381], ["Si", 0.5328, 0.0207, 0.4372], ["Si", 0.7281, 0.2405, 0.4387], ["Si", 0.4584, 0.481, 0.4457], ["Si", 0.7494, 0.7764, 0.4414], ["Si", 0.1206, 0.3757, 0.3955], ["Si", 0.3796, 0.1227, 0.3941], ["Si", 0.1196, 0.8746, 0.3968], ["Si", 0.3699, 0.6205, 0.3944], ["Si", 0.615, 0.3839, 0.3983], ["Si", 0.8729, 0.1244, 0.3965], ["Si", 0.6274, 0.8795, 0.3909], ["Si", 0.8653, 0.6368, 0.3944], ["Si", 0.9981, 0.2491, 0.3511], ["Si", 0.2486, 0.9985, 0.3514], ["Si", 0.9982, 0.7523, 0.3497], ["Si", 0.2469, 0.497, 0.3494], ["Si", 0.5011, 0.2526, 0.3504], ["Si", 0.7531, 0.0033, 0.3485], ["Si", 0.4981, 0.7486, 0.3505], ["Si", 0.7465, 0.5012, 0.3516], ["Si", 0.125, 0.125, 0.3051], ["Si", 0.375, 0.375, 0.3051], ["Si", 0.125, 0.625, 0.3051], ["Si", 0.375, 0.875, 0.3051], ["Si", 0.625, 0.125, 0.3051], ["Si", 0.875, 0.375, 0.3051], ["Si", 0.625, 0.625, 0.3051], ["Si", 0.875, 0.875, 0.3051], ["Si", 0.0, 0.0, 0.2615], ["Si", 0.25, 0.25, 0.2615], ["Si", 0.0, 0.5, 0.2615], ["Si", 0.25, 0.75, 0.2615], ["Si", 0.5, 0.0, 0.2615], ["Si", 0.75, 0.25, 0.2615], ["Si", 0.5, 0.5, 0.2615], ["Si", 0.75, 0.75, 0.2615], ["Si", 0.125, 0.375, 0.2179], ["Si", 0.375, 0.125, 0.2179], ["Si", 0.125, 0.875, 0.2179], ["Si", 0.375, 0.625, 0.2179], ["Si", 0.625, 0.375, 0.2179], ["Si", 0.875, 0.125, 0.2179], ["Si", 0.625, 0.875, 0.2179], ["Si", 0.875, 0.625, 0.2179], ["Si", 0.0, 0.25, 0.1743], ["Si", 0.25, 0.0, 0.1743], ["Si", 0.0, 0.75, 0.1743], ["Si", 0.25, 0.5, 0.1743], ["Si", 0.5, 0.25, 0.1743], ["Si", 0.75, 0.0, 0.1743], ["Si", 0.5, 0.75, 0.1743], ["Si", 0.75, 0.5, 0.1743], ["Si", 0.125, 0.125, 0.1307], ["Si", 0.375, 0.375, 0.1307], ["Si", 0.125, 0.625, 0.1307], ["Si", 0.375, 0.875, 0.1307], ["Si", 0.625, 0.125, 0.1307], ["Si", 0.875, 0.375, 0.1307], ["Si", 0.625, 0.625, 0.1307], ["Si", 0.875, 0.875, 0.1307], ["Si", 0.0006, 0.0007, 0.0868], ["Si", 0.2584, 0.2407, 0.0879], ["Si", 0.0034, 0.4974, 0.0857], ["Si", 0.2524, 0.7473, 0.0868], ["Si", 0.5041, 0.9964, 0.0858], ["Si", 0.7535, 0.2463, 0.0852], ["Si", 0.5044, 0.4946, 0.089], ["Si", 0.7608, 0.7423, 0.0866], ["Si", 0.1322, 0.3642, 0.0465], ["Si", 0.3817, 0.1197, 0.0406], ["Si", 0.1285, 0.8756, 0.0445], ["Si", 0.3833, 0.6197, 0.0463], ["Si", 0.6259, 0.3728, 0.0434], ["Si", 0.8811, 0.1242, 0.0397], ["Si", 0.6329, 0.8668, 0.0451], ["Si", 0.8919, 0.6263, 0.0385], ["Si", 0.0362, 0.2282, 0.9972], ["Si", 0.2374, 0.0078, 0.9979], ["Si", 0.0016, 0.781, 0.9921], ["Si", 0.2729, 0.4755, 0.0053], ["Si", 0.4819, 0.2698, 0.9971], ["Si", 0.7733, 0.97, 0.0004], ["Si", 0.5261, 0.7232, 0.0018], ["Si", 0.7358, 0.5168, 0.0018], ["O", 0.1948, 0.162, 0.5756], ["Dy", 0.3455, 0.2259, 0.6248], ["In", 0.7765, 0.9524, 0.6025], ["O", 0.8827, 0.6902, 0.7296], ["O", 0.6301, 0.3771, 0.8735], ["O", 0.1883, 0.9306, 0.6171], ["O", 0.6638, 0.7346, 0.4803], ["In", 0.36, 0.4894, 0.7641], ["O", 0.1233, 0.6276, 0.4553], ["O", 0.8802, 0.6825, 0.9046], ["O", 0.4699, 0.9749, 0.796], ["O", 0.1031, 0.7743, 0.6838], ["O", 0.1688, 0.5972, 0.8823], ["O", 0.354, 0.4079, 0.5834], ["O", 0.841, 0.8597, 0.8298], ["O", 0.4495, 0.2372, 0.5382], ["In", 0.4965, 0.6604, 0.8556], ["In", 0.9153, 0.8522, 0.6987], ["O", 0.6311, 0.7761, 0.7667], ["Dy", 0.1209, 0.0023, 0.9036], ["O", 0.8523, 0.4857, 0.6422], ["Dy", 0.5099, 0.7176, 0.7169], ["In", 0.433, 0.8604, 0.6125], ["O", 0.0157, 0.2955, 0.9527], ["O", 0.7876, 0.4749, 0.7811], ["O", 0.8562, 0.9644, 0.7526], ["O", 0.7851, 0.2884, 0.4846], ["Dy", 0.8736, 0.1359, 0.5277], ["O", 0.2522, 0.3173, 0.8761], ["Dy", 0.0281, 0.4291, 0.6092], ["O", 0.6282, 0.1323, 0.452], ["O", 0.7062, 0.0518, 0.549], ["O", 0.7384, 0.3277, 0.7013], ["O", 0.7477, 0.0935, 0.6499], ["Dy", 0.6425, 0.3434, 0.804], ["Dy", 0.3119, 0.5516, 0.6288], ["O", 0.0165, 0.0275, 0.4892], ["O", 0.2136, 0.1398, 0.6708], ["In", 0.5265, 0.4072, 0.5566], ["O", 0.2034, 0.3847, 0.6492], ["O", 0.6705, 0.5228, 0.5566], ["O", 0.5886, 0.3473, 0.6219], ["Dy", 0.2896, 0.7069, 0.9262], ["O", 0.5261, 0.2236, 0.9505], ["O", 0.3827, 0.9163, 0.5497], ["O", 0.7628, 0.1762, 0.8086], ["Dy", 0.7894, 0.6826, 0.7947], ["O", 0.2061, 0.5345, 0.9645], ["O", 0.8767, 0.867, 0.9833], ["In", 0.7769, 0.2943, 0.6316], ["O", 0.2141, 0.3628, 0.7752], ["O", 0.4556, 0.7715, 0.9613], ["O", 0.4334, 0.8858, 0.6825], ["O", 0.5043, 0.3552, 0.7521], ["Dy", 0.9816, 0.4077, 0.793], ["O", 0.9463, 0.5106, 0.4816], ["Dy", 0.1997, 0.9564, 0.6992], ["O", 0.0904, 0.7903, 0.5462], ["O", 0.116, 0.4283, 0.5419], ["In", 0.5553, 0.3986, 0.6877], ["O", 0.4537, 0.2139, 0.6855], ["In", 0.5171, 0.0605, 0.541], ["In", 0.9915, 0.9636, 0.803], ["Dy", 0.778, 0.5071, 0.8943], ["O", 0.128, 0.1101, 0.985], ["O", 0.2564, 0.0805, 0.7631], ["O", 0.0248, 0.4804, 0.7257], ["In", 0.8236, 0.448, 0.527], ["O", 0.503, 0.9547, 0.4822], ["O", 0.3575, 0.3695, 0.4548], ["Dy", 0.4437, 0.1528, 0.7553], ["O", 0.2773, 0.0471, 0.8592], ["O", 0.8618, 0.8724, 0.4554], ["O", 0.636, 0.6252, 0.9892], ["O", 0.0478, 0.1296, 0.8367], ["Dy", 0.1249, 0.2975, 0.7073], ["O", 0.6344, 0.8249, 0.6099], ["Dy", 0.1826, 0.9655, 0.541], ["In", 0.4615, 0.0376, 0.8608], ["In", 0.0265, 0.7031, 0.8646], ["O", 0.9226, 0.0122, 0.8999], ["O", 0.3789, 0.8046, 0.8648], ["O", 0.7061, 0.0082, 0.9566], ["In", 0.071, 0.6109, 0.5295], ["O", 0.8772, 0.7994, 0.6333], ["O", 0.0854, 0.7805, 0.9496], ["Dy", 0.7842, 0.8696, 0.8997], ["O", 0.6283, 0.0767, 0.7338], ["Dy", 0.2862, 0.8786, 0.806], ["O", 0.4223, 0.5556, 0.9061], ["O", 0.4222, 0.6811, 0.5878], ["Dy", 0.8425, 0.1474, 0.7183], ["O", 0.6507, 0.5894, 0.6843], ["O", 0.4549, 0.2211, 0.8274], ["O", 0.3159, 0.6878, 0.7628], ["Dy", 0.7423, 0.6363, 0.6126], ["O", 0.9975, 0.6192, 0.8051], ["O", 0.1329, 0.6052, 0.6099], ["In", 0.4329, 0.3866, 0.8745], ["O", 0.9402, 0.3899, 0.8657], ["O", 0.9698, 0.2584, 0.6548], ["Dy", 0.6788, 0.9701, 0.7933], ["Dy", 0.0997, 0.6659, 0.7434], ["O", 0.9819, 0.2426, 0.7531], ["O", 0.1126, 0.8675, 0.8511], ["Dy", 0.4762, 0.7476, 0.5131], ["In", 0.0639, 0.1027, 0.6267], ["O", 0.2987, 0.7736, 0.481], ["In", 0.2562, 0.3046, 0.5324], ["O", 0.269, 0.9505, 0.952], ["O", 0.6824, 0.6629, 0.858], ["O", 0.4708, 0.5033, 0.818], ["In", 0.6903, 0.1813, 0.9206], ["O", 0.6379, 0.9957, 0.8708], ["O", 0.7818, 0.4495, 0.9595], ["O", 0.9501, 0.0243, 0.5806], ["O", 0.4752, 0.0576, 0.6118], ["O", 0.1159, 0.8685, 0.7628], ["In", 0.0663, 0.7806, 0.6146], ["In", 0.8289, 0.5071, 0.7084], ["In", 0.8786, 0.1858, 0.8652], ["O", 0.4797, 0.5353, 0.4936], ["O", 0.373, 0.3716, 0.989], ["O", 0.2175, 0.1928, 0.4803], ["O", 0.91, 0.5811, 0.567], ["O", 0.0008, 0.0178, 0.6856], ["In", 0.2287, 0.204, 0.8201], ["Dy", 0.1161, 0.4234, 0.9092], ["O", 0.4048, 0.5367, 0.6963], ["In", 0.5654, 0.0575, 0.6705], ["O", 0.8714, 0.3021, 0.5705]]}, "structure_after_r2scan": {"lattice_angstrom": [[10.88, 0.0, 0.0], [0.0, 10.88, 0.0], [0.0, 0.0, 31.206]], "sites_fractional": [["Si", 0.9727, 0.9786, 0.4424], ["Si", 0.2664, 0.2648, 0.4359], ["Si", 0.0153, 0.5367, 0.4356], ["Si", 0.2371, 0.731, 0.4376], ["Si", 0.5357, 0.0228, 0.437], ["Si", 0.7301, 0.2456, 0.4374], ["Si", 0.4619, 0.4877, 0.4436], ["Si", 0.753, 0.7785, 0.4404], ["Si", 0.1204, 0.3787, 0.3944], ["Si", 0.3798, 0.1238, 0.3939], ["Si", 0.1227, 0.8785, 0.3968], ["Si", 0.3724, 0.6242, 0.3922], ["Si", 0.617, 0.3878, 0.3968], ["Si", 0.8749, 0.1281, 0.3955], ["Si", 0.6277, 0.8805, 0.3897], ["Si", 0.8675, 0.6379, 0.3933], ["Si", 0.9995, 0.2505, 0.3505], ["Si", 0.25, 0.9997, 0.3511], ["Si", 0.001, 0.7545, 0.3502], ["Si", 0.2483, 0.4984, 0.3493], ["Si", 0.5022, 0.2535, 0.3507], ["Si", 0.7547, 0.0048, 0.3489], ["Si", 0.4999, 0.7501, 0.3496], ["Si", 0.7486, 0.5026, 0.351], ["Si", 0.125, 0.125, 0.3051], ["Si", 0.375, 0.375, 0.3051], ["Si", 0.125, 0.625, 0.3051], ["Si", 0.375, 0.875, 0.3051], ["Si", 0.625, 0.125, 0.3051], ["Si", 0.875, 0.375, 0.3051], ["Si", 0.625, 0.625, 0.3051], ["Si", 0.875, 0.875, 0.3051], ["Si", 0.0, 0.0, 0.2615], ["Si", 0.25, 0.25, 0.2615], ["Si", 0.0, 0.5, 0.2615], ["Si", 0.25, 0.75, 0.2615], ["Si", 0.5, 0.0, 0.2615], ["Si", 0.75, 0.25, 0.2615], ["Si", 0.5, 0.5, 0.2615], ["Si", 0.75, 0.75, 0.2615], ["Si", 0.125, 0.375, 0.2179], ["Si", 0.375, 0.125, 0.2179], ["Si", 0.125, 0.875, 0.2179], ["Si", 0.375, 0.625, 0.2179], ["Si", 0.625, 0.375, 0.2179], ["Si", 0.875, 0.125, 0.2179], ["Si", 0.625, 0.875, 0.2179], ["Si", 0.875, 0.625, 0.2179], ["Si", 0.0, 0.25, 0.1743], ["Si", 0.25, 0.0, 0.1743], ["Si", 0.0, 0.75, 0.1743], ["Si", 0.25, 0.5, 0.1743], ["Si", 0.5, 0.25, 0.1743], ["Si", 0.75, 0.0, 0.1743], ["Si", 0.5, 0.75, 0.1743], ["Si", 0.75, 0.5, 0.1743], ["Si", 0.125, 0.125, 0.1307], ["Si", 0.375, 0.375, 0.1307], ["Si", 0.125, 0.625, 0.1307], ["Si", 0.375, 0.875, 0.1307], ["Si", 0.625, 0.125, 0.1307], ["Si", 0.875, 0.375, 0.1307], ["Si", 0.625, 0.625, 0.1307], ["Si", 0.875, 0.875, 0.1307], ["Si", 0.0001, 0.0014, 0.0868], ["Si", 0.2567, 0.2408, 0.0872], ["Si", 0.0007, 0.4986, 0.0855], ["Si", 0.2505, 0.749, 0.0862], ["Si", 0.5028, 0.9961, 0.0851], ["Si", 0.7524, 0.247, 0.0854], ["Si", 0.5005, 0.4974, 0.0889], ["Si", 0.7574, 0.7442, 0.0859], ["Si", 0.1284, 0.3654, 0.0462], ["Si", 0.3756, 0.1148, 0.0387], ["Si", 0.1209, 0.8729, 0.0431], ["Si", 0.3802, 0.6217, 0.0449], ["Si", 0.6182, 0.3701, 0.0444], ["Si", 0.881, 0.1258, 0.0397], ["Si", 0.6301, 0.8675, 0.0429], ["Si", 0.8822, 0.6224, 0.0376], ["Si", 0.0338, 0.2304, 0.9963], ["Si", 0.2268, 0.0045, 0.9961], ["Si", 0.9888, 0.7758, 0.9925], ["Si", 0.2684, 0.4761, 0.0054], ["Si", 0.4739, 0.27, 0.9976], ["Si", 0.7712, 0.9764, 0.9998], ["Si", 0.5244, 0.7218, 0.9995], ["Si", 0.7246, 0.5101, 0.0018], ["O", 0.1967, 0.173, 0.5747], ["Dy", 0.3454, 0.2395, 0.6253], ["In", 0.7771, 0.9645, 0.6001], ["O", 0.888, 0.7048, 0.7284], ["O", 0.627, 0.3767, 0.8795], ["O", 0.1873, 0.9424, 0.6159], ["O", 0.6691, 0.7362, 0.4792], ["In", 0.3597, 0.5025, 0.7655], ["O", 0.1278, 0.6308, 0.4527], ["O", 0.8521, 0.7011, 0.899], ["O", 0.4607, 0.9885, 0.7927], ["O", 0.1048, 0.7932, 0.6844], ["O", 0.1624, 0.6017, 0.8815], ["O", 0.3578, 0.4185, 0.5821], ["O", 0.8385, 0.8701, 0.8291], ["O", 0.4542, 0.2483, 0.5328], ["In", 0.498, 0.6486, 0.8606], ["In", 0.9151, 0.869, 0.6985], ["O", 0.6347, 0.786, 0.7647], ["Dy", 0.1279, 0.0347, 0.9004], ["O", 0.8564, 0.5001, 0.641], ["Dy", 0.5082, 0.729, 0.7161], ["In", 0.435, 0.8718, 0.611], ["O", 0.0096, 0.3001, 0.952], ["O", 0.7983, 0.487, 0.7747], ["O", 0.8594, 0.9794, 0.7532], ["O", 0.7854, 0.2968, 0.4827], ["Dy", 0.8779, 0.1493, 0.5272], ["O", 0.2455, 0.3095, 0.8789], ["Dy", 0.031, 0.4379, 0.6103], ["O", 0.6307, 0.1361, 0.4483], ["O", 0.7092, 0.0673, 0.5465], ["O", 0.7401, 0.34, 0.698], ["O", 0.7496, 0.1027, 0.6481], ["Dy", 0.6425, 0.3842, 0.8076], ["Dy", 0.3139, 0.5611, 0.6286], ["O", 0.0163, 0.0351, 0.4878], ["O", 0.2156, 0.1505, 0.6679], ["In", 0.5313, 0.4124, 0.5566], ["O", 0.2077, 0.3937, 0.6482], ["O", 0.6684, 0.5369, 0.5544], ["O", 0.5936, 0.3575, 0.62], ["Dy", 0.2807, 0.7098, 0.9283], ["O", 0.5217, 0.2357, 0.9495], ["O", 0.3814, 0.9282, 0.5483], ["O", 0.7521, 0.202, 0.8059], ["Dy", 0.7954, 0.6921, 0.7937], ["O", 0.2019, 0.534, 0.964], ["O", 0.8713, 0.8709, 0.9805], ["In", 0.7807, 0.3042, 0.631], ["O", 0.2055, 0.3894, 0.778], ["O", 0.4557, 0.774, 0.9588], ["O", 0.4397, 0.8946, 0.6796], ["O", 0.5132, 0.3781, 0.7525], ["Dy", 0.99, 0.4266, 0.7925], ["O", 0.9493, 0.515, 0.4809], ["Dy", 0.2016, 0.9749, 0.7007], ["O", 0.0911, 0.8009, 0.5459], ["O", 0.119, 0.4379, 0.5421], ["In", 0.5599, 0.4157, 0.6867], ["O", 0.4576, 0.2326, 0.685], ["In", 0.5185, 0.0701, 0.5408], ["In", 0.9939, 0.9704, 0.805], ["Dy", 0.7814, 0.5142, 0.8951], ["O", 0.1262, 0.1145, 0.9813], ["O", 0.2554, 0.1429, 0.7534], ["O", 0.0368, 0.4978, 0.7237], ["In", 0.8234, 0.4609, 0.5265], ["O", 0.5113, 0.9573, 0.4822], ["O", 0.3608, 0.3766, 0.4499], ["Dy", 0.4549, 0.1756, 0.7556], ["O", 0.2828, 0.0526, 0.8541], ["O", 0.8644, 0.8761, 0.4522], ["O", 0.6322, 0.6214, 0.9855], ["O", 0.0477, 0.1454, 0.8343], ["Dy", 0.1371, 0.3042, 0.7103], ["O", 0.6346, 0.8345, 0.5988], ["Dy", 0.182, 0.978, 0.5433], ["In", 0.4702, 0.063, 0.8576], ["In", 0.021, 0.7154, 0.8688], ["O", 0.9294, 0.0306, 0.8965], ["O", 0.3765, 0.7886, 0.866], ["O", 0.71, 0.0285, 0.9564], ["In", 0.0757, 0.6202, 0.5321], ["O", 0.875, 0.814, 0.6326], ["O", 0.0686, 0.7547, 0.9499], ["Dy", 0.7861, 0.9013, 0.9016], ["O", 0.6307, 0.086, 0.7319], ["Dy", 0.2948, 0.8726, 0.8109], ["O", 0.4175, 0.5524, 0.911], ["O", 0.4195, 0.6922, 0.5857], ["Dy", 0.8408, 0.164, 0.7205], ["O", 0.6494, 0.6068, 0.6801], ["O", 0.4533, 0.2378, 0.8272], ["O", 0.3209, 0.699, 0.7617], ["Dy", 0.743, 0.6484, 0.6116], ["O", 0.0007, 0.6405, 0.8051], ["O", 0.1343, 0.6166, 0.6093], ["In", 0.4282, 0.3812, 0.8813], ["O", 0.9374, 0.4107, 0.8647], ["O", 0.9724, 0.2716, 0.6531], ["Dy", 0.6766, 0.9738, 0.7911], ["Dy", 0.1032, 0.682, 0.7436], ["O", 0.9822, 0.2633, 0.7516], ["O", 0.1128, 0.8782, 0.8543], ["Dy", 0.4831, 0.7516, 0.5155], ["In", 0.063, 0.115, 0.6268], ["O", 0.3095, 0.7705, 0.4797], ["In", 0.2589, 0.3141, 0.5327], ["O", 0.2526, 0.943, 0.9497], ["O", 0.6751, 0.6016, 0.8424], ["O", 0.4509, 0.497, 0.8232], ["In", 0.7034, 0.2359, 0.9284], ["O", 0.6353, 0.9852, 0.8641], ["O", 0.7647, 0.4323, 0.9594], ["O", 0.9538, 0.036, 0.5791], ["O", 0.4768, 0.0708, 0.6105], ["O", 0.1306, 0.8917, 0.7645], ["In", 0.0666, 0.7919, 0.6156], ["In", 0.8386, 0.5182, 0.7071], ["In", 0.8695, 0.1989, 0.8623], ["O", 0.4823, 0.5429, 0.4909], ["O", 0.3648, 0.3701, 0.9884], ["O", 0.2173, 0.2048, 0.4796], ["O", 0.9098, 0.5935, 0.5657], ["O", 0.004, 0.0343, 0.6866], ["In", 0.2283, 0.2183, 0.8174], ["Dy", 0.114, 0.4278, 0.9095], ["O", 0.4047, 0.5472, 0.6954], ["In", 0.5664, 0.0739, 0.6695], ["O", 0.8731, 0.315, 0.5691]]}, "definitions": "The barrier for holes is the channel's valence edge less the insulator's, and that for electrons is the insulator's conduction edge less the channel's. By our own rule, the glass's valence edge passes over one filled level for every 20 anions, which in oxides usually puts it 0.2 to 0.7 eV under the highest, and with nitrogen can put it further. Its conduction edge passes over up to as many empty levels that are spread over fewer than ten atoms.", "run_times": ["r²SCAN and HSE06 on the channel's crystal in our DFT code (8 atoms): 26 s on 16 vCPUs (Intel Xeon).", "melt, quench and vibrations of the glass with PET-MAD, 6 runs (105 atoms): 1,313 to 1,738 s each on 4 vCPUs (AMD EPYC, Intel Xeon).", "r²SCAN relaxation of the glass in our DFT code, 6 runs (105 atoms): 130 to 475 s each on 16 vCPUs (AMD EPYC, Intel Xeon).", "levels of the glass in our DFT code, once with HSE06 and twice with dielectric-dependent PBE0, 6 runs (105 atoms): 298 to 578 s each on 16 vCPUs (AMD EPYC, Intel Xeon).", "melt and quench of the insulator on the channel with PET-MAD, 10 runs (219 atoms): 497 to 1,605 s each on 16 vCPUs (AMD EPYC, Intel Xeon).", "r²SCAN relaxation of the stack in our DFT code, 10 runs (219 atoms): 129 to 416 s each on 16 vCPUs (AMD EPYC, Intel Xeon)."]}